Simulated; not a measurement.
{"title": "On ZnF₂(110), one Zn atom takes 1 py", "sort": "ligand addition", "process": "A model of a step in thermal atomic layer etching. Materials and reagents are varied systematically, so this pair needn't be a known or workable etch.", "surface": "ZnF₂(110). The reacting atom is one of the top Zn atoms, chosen for its low coordination. It starts with 5 F as neighbours, of which no F is terminal.", "notation": "Each energy is that of its equation's right side less the left, so it's negative where energy is released. What isn't in square brackets is a gas. py is pyridine.", "series": [{"series": "On fluorides and fluorinated surfaces, a metal atom takes 1 py", "what_changes": "the surface", "here": "ZnF₂(110)"}, {"series": "On the (110) face of a rutile difluoride, a metal atom takes 1 py", "what_changes": "the compound", "here": "ZnF₂"}, {"series": "On ZnF₂(110), one Zn atom takes 1 of a neutral base", "what_changes": "the ligand", "here": "py"}, {"series": "On ZnF₂(110), one Zn atom takes one py after another", "what_changes": "their number", "here": 1}], "method": {"slab": "The slab was cut from the crystal, at r²SCAN+rVV10's lattice, as a stoichiometric and nonpolar one whose ending the learned potential PET-MAD chose. Both its sides were relaxed in r²SCAN+rVV10 before its lowest atoms were held. For this record DFT relaxed all but the 40 held atoms of the slab's 144 (Zn₄₈F₉₆), in a periodic cell of 13.24 by 14.13 Å at 62° (1.65 nm²) that is 30 Å high.", "dft": "Plane-wave PAW DFT in our DFT code, with a cutoff of 570 eV (around which the plane waves fade out), the Γ point alone, Gaussian smearing of 0.02 eV and a dipole correction. Each gas is one molecule in a box, at the same cutoff. Structures were converged on r²SCAN+rVV10's own forces, to 0.03 eV/Å unless a doubt says otherwise, by our optimiser, in which a learned potential only chooses the next point. Each energy is then a single point with a search for lower electronic states, magnetic ones included. The values in HSE06-D3(BJ), rev-vdW-DF2, RPBE and ωB97M-V are such single points on r²SCAN+rVV10's structures, and not those methods' own minima or saddles. RPBE has no dispersion term, so can put a state that dispersion binds, as it does a large adsorbed molecule, far too high.", "search": "Each changed surface was searched with the potential PET-MAD-S 1.6, learned from r²SCAN without spin, with D3(BJ) added, in 144 to 624 relaxations from random starts, short hot dynamics, ligands placed anew and hops of anions. Only forms in which every ligand is whole and bonded to the reacting atom, and no other metal atom has moved by over 1.6 Å, were counted. Those counts include a deeper search, from new starts and with more moves of anions, for the surface without its Zn atom and 2 F. The vacancy was also searched without the limit on moves. Molecules' shapes and spins were searched with the learned potential OrbMol-v2. DFT relaxed the lowest one or few of each, and its own lowest is given. A lower form may exist.", "crystal": "The bulk crystal is ZnF₂ in the space group P4_2/mnm, relaxed in r²SCAN+rVV10, with a 5×5×7 mesh of k-points."}, "known_errors": ["This sort of step hasn't been checked against measurements on surfaces.", "A search with twice the effort and another seed led DFT to a form of one of the changed surfaces over 0.1 eV lower in 11 of 46 repeated cases (by up to 1.33 eV). Those repeats were made without any deeper search. On halides, slabs with 1.5 to 2.1 times the atoms changed 12 cases' energies by 0.076 eV on average (2.1% of their mean size), and by at most 0.22. VASP, on the same structures and where it found the same total moments, changed 26 cases' energies by 0.035 eV on average (1.3% of their mean size), and by at most 0.18. A finer k-mesh changed 24 cases' energies by 0.007 eV on average (0.2% of their mean size), and by at most 0.08.", "With two or more ligands on the atom, one search alone can miss a far lower form. ", "Molecules and crystals passed our check of the changes between like cases, against measured or tabulated enthalpies, which include the vibrations that these energies lack. r²SCAN+rVV10's mean errors, with their shares of the enthalpies' mean size, were 0.17 eV (5%) for 19 sublimations of halides, 0.10 eV (9%) for 13 gaseous dimers and adducts, 0.31 eV (33%) for 9 gas reactions that each exchange two to four F for Cl (half of it from InF₃ alone) and 0.33 eV (35%) for 4 reactions that form gaseous acetylacetonates. In the first two groups its values mostly lie above the enthalpies. On r²SCAN+rVV10's structures the four shares were 4, 8, 50 and 52% in HSE06-D3(BJ); 11, 10, 39 and 46% in rev-vdW-DF2; 43, 42, 41 and 53% in RPBE; 4, 5, 35 and 24% in ωB97M-V.", "Energies are electronic ones, extrapolated to no smearing, with no zero-point, thermal or entropy terms and no spin–orbit coupling. They hold for this slab and coverage, and the slab's size wasn't varied for this case.", "These are differences between minima. No barrier was calculated, nor any decomposition of the ligands, and each gas is the one written molecule, though some would condense or form larger ones."], "values": [{"quantity": "energy to take up the last ligand", "definition": "[the starting surface] + pyridine → [the surface with 1 py on its Zn atom]", "eV": {"r²SCAN+rVV10": -1.75, "HSE06-D3(BJ)": -1.63, "rev-vdW-DF2": -1.55, "RPBE": -0.73, "ωB97M-V": -1.68}, "agreement": "The 4 methods with dispersion agree on the sign, and span 0.20 eV, or 11% of r²SCAN+rVV10's value. RPBE, without dispersion, has the same sign as r²SCAN+rVV10."}, {"quantity": "energy for the atom to leave with its ligands", "definition": "[the surface with 1 py on its Zn atom] → [the surface without its Zn atom and 2 F] + ZnF₂(py)", "eV": {"r²SCAN+rVV10": 4.58, "HSE06-D3(BJ)": 4.09, "rev-vdW-DF2": 3.61, "RPBE": 1.79, "ωB97M-V": 4.39}, "agreement": "The 4 methods with dispersion agree on the sign, and span 0.97 eV, or 21% of r²SCAN+rVV10's value. RPBE, without dispersion, has the same sign as r²SCAN+rVV10."}, {"quantity": "energy for the atom to leave as its plain halide", "definition": "[the starting surface] → [the surface without its Zn atom and 2 F] + ZnF₂", "eV": {"r²SCAN+rVV10": 4.03, "HSE06-D3(BJ)": 3.59, "rev-vdW-DF2": 3.09, "RPBE": 1.83, "ωB97M-V": 3.85}, "agreement": "The 4 methods with dispersion agree on the sign, and span 0.94 eV, or 23% of r²SCAN+rVV10's value. RPBE, without dispersion, has the same sign as r²SCAN+rVV10."}, {"quantity": "energy of the whole removal from this site", "definition": "[the starting surface] + pyridine → [the surface without its Zn atom and 2 F] + ZnF₂(py)", "eV": {"r²SCAN+rVV10": 2.83, "HSE06-D3(BJ)": 2.46, "rev-vdW-DF2": 2.06, "RPBE": 1.06, "ωB97M-V": 2.71}, "agreement": "The 4 methods with dispersion agree on the sign, and span 0.77 eV, or 27% of r²SCAN+rVV10's value. RPBE, without dispersion, has the same sign as r²SCAN+rVV10."}, {"quantity": "energy of the vacancy's healing", "definition": "[the surface without its Zn atom and 2 F] → [the surface without its Zn atom and 2 F, with its other metal atoms free to change sites]", "eV": {"HSE06-D3(BJ)": -0.65, "rev-vdW-DF2": -0.64, "RPBE": -0.57, "ωB97M-V": -0.68}}, {"quantity": "energy of the whole removal from the bulk crystal", "definition": "[one Zn atom's share of the bulk crystal] + pyridine → ZnF₂(py)", "eV": {"r²SCAN+rVV10": 1.66, "HSE06-D3(BJ)": 1.45, "rev-vdW-DF2": 1.14, "RPBE": 0.51, "ωB97M-V": 1.58}, "agreement": "The 4 methods with dispersion agree on the sign, and span 0.52 eV, or 31% of r²SCAN+rVV10's value. RPBE, without dispersion, has the same sign as r²SCAN+rVV10."}], "notes": ["The energies of leaving and removal are to the vacancy at the atom's own site. Adding the energy of healing gives them once its neighbours have moved."], "states": {"about": "All of these are r²SCAN+rVV10's, unless a key names another method. An atom's number is its place in the cell, and a bonded neighbour is any atom within about 1.3 times the sum of the covalent radii. A slab's gap and edges are those of the whole thin slab at its k-points, surface states and underside included, so they aren't the material's own. Where a molecule has no bound empty level, its LUMO is a state of its box. The dipole is the whole cell's, and is positive where its positive end is on top. Numbers differ from state to state. Positions are those of the reacting atom, its ligands and their bonded neighbours, or of the atoms around a vacancy, with the vacuum along +z.", "each": [{"state": "the starting surface", "formula": "Zn₄₈F₉₆", "bonded_neighbours_Å": {"Zn43": "F87 1.96, F100 2.00, F120 2.00, F97 2.00, F123 2.00"}, "bonds_that_tie_it_to_the_surface_Å": {"Zn43": [1.96, 2.0, 2.0, 2.0, 2.0]}, "bader_charges_e": {"Zn43": 1.52}, "gap_eV": {"r²SCAN+rVV10": 3.79, "HSE06-D3(BJ)": 5.55}, "band_edges_from_the_vacuum_eV": {"r²SCAN+rVV10": {"highest_filled": -8.34, "lowest_empty": -4.55}, "HSE06-D3(BJ)": {"highest_filled": -9.63, "lowest_empty": -4.08}}, "dipole_e_Å": -0.05, "positions_Å": "Zn43 9.98 6.24 13.81; F87 9.83 6.24 11.85; F97 11.22 4.68 13.87; F100 11.22 7.80 13.88; F120 8.77 4.68 14.12; F123 8.77 7.80 14.12"}, {"state": "the surface with 1 py on its Zn atom", "formula": "Zn₄₈C₅H₅NF₉₆", "other_starts_relaxed_by_dft_lie_higher_by_eV": [0.0, 0.0], "bonded_neighbours_Å": {"Zn43": "N145 2.04, F87 2.07, F100 2.07, F97 2.07, F120 2.08, F123 2.09"}, "bonds_that_tie_it_to_the_surface_Å": {"Zn43": [2.07, 2.07, 2.07, 2.08, 2.09]}, "ligands'_bonds_to_metal_atoms_Å": ["py: N145–Zn43 2.04"], "rise_from_its_starting_place_Å": 0.23, "bader_charges_e": {"Zn43": 1.48, "N145": -1.32, "sum over the ligands": 0.17}, "gap_eV": {"r²SCAN+rVV10": 3.82, "HSE06-D3(BJ)": 4.75}, "band_edges_from_the_vacuum_eV": {"r²SCAN+rVV10": {"highest_filled": -7.3, "lowest_empty": -3.47}, "HSE06-D3(BJ)": {"highest_filled": -7.76, "lowest_empty": -3.01}}, "dipole_e_Å": 0.95, "positions_Å": "Zn43 9.99 6.24 14.04; F87 9.87 6.24 11.97; F97 11.24 4.61 13.81; F100 11.24 7.88 13.78; F120 8.73 4.60 13.96; F123 8.72 7.90 13.98; N145 10.01 6.30 16.07; C146 9.18 5.53 16.79; C147 9.13 5.58 18.17; C148 9.96 6.46 18.84; C149 10.82 7.26 18.11; C150 10.82 7.15 16.73; H151 8.53 4.87 16.23; H152 8.43 4.93 18.69; H153 9.93 6.52 19.92; H154 11.49 7.96 18.58; H155 11.49 7.75 16.13"}, {"state": "pyridine", "formula": "C₅H₅N", "bader_charges_e": {"N1": -1.24}}, {"state": "the surface without its Zn atom and 2 F", "formula": "Zn₄₇F₉₄", "other_starts_relaxed_by_dft_lie_higher_by_eV": [0.1, 0.11], "bonded_neighbours_Å": {"F86": "Zn15 1.92, Zn17 1.93", "F96": "Zn42 1.90, Zn22 1.92", "F99": "Zn24 1.90, Zn43 1.91", "F119": "Zn42 1.91, Zn36 1.92", "Zn43": "F128 1.88, F99 1.91, F90 1.99, F124 2.08, F102 2.10", "Zn36": "F131 1.91, F119 1.92, F121 1.96, F118 2.06, F120 2.14", "Zn38": "F128 1.93, F132 1.93, F131 1.95, F123 2.15, F122 2.17, F121 2.22", "Zn22": "F127 1.92, F96 1.92, F97 1.97, F94 2.00, F95 2.18"}, "gap_eV": {"r²SCAN+rVV10": 3.79, "HSE06-D3(BJ)": 5.56}, "dipole_e_Å": 0.13, "positions_Å": "Zn22 13.20 4.50 13.74; Zn36 6.74 4.86 13.82; Zn38 6.72 7.88 14.09; Zn43 10.00 9.27 13.84; F86 9.79 6.23 11.87; F96 11.29 4.52 13.95; F99 11.41 7.98 13.91; F119 8.34 4.06 14.52"}, {"state": "ZnF₂(py)", "formula": "ZnC₅H₅NF₂", "bonded_neighbours_Å": {"Zn1": "F3 1.77, F2 1.77, N4 2.06"}, "bader_charges_e": {"Zn1": 1.35, "F2": -0.74, "F3": -0.74, "N4": -1.33}, "homo_lumo_gap_eV": {"r²SCAN+rVV10": 4.13, "HSE06-D3(BJ)": 5.61}, "positions_Å": "Zn1 7.06 6.56 7.95; F2 7.49 6.04 6.31; F3 6.12 6.48 9.45; N4 8.39 8.09 8.32; C5 9.27 8.45 7.38; C6 10.18 9.48 7.58; C7 10.16 10.15 8.80; C8 9.24 9.78 9.77; C9 8.36 8.74 9.49; H10 9.23 7.88 6.46; H11 10.88 9.74 6.81; H12 10.86 10.96 8.99; H13 9.19 10.28 10.72; H14 7.62 8.39 10.19"}, {"state": "ZnF₂", "formula": "ZnF₂", "bonded_neighbours_Å": {"Zn1": "F3 1.71, F2 1.71"}, "bader_charges_e": {"Zn1": 1.36, "F3": -0.68}}, {"state": "the surface without its Zn atom and 2 F, with its other metal atoms free to change sites", "formula": "Zn₄₇F₉₄", "other_starts_relaxed_by_dft_lie_higher_by_eV": [0.11], "bonded_neighbours_Å": {"Zn38": "F122 1.93, F86 1.97, F96 2.01, F120 2.03, F131 2.03", "F86": "Zn38 1.97, Zn15 2.03, Zn17 2.03", "F96": "Zn42 1.98, Zn38 2.01, Zn22 2.12", "F120": "Zn24 2.03, Zn43 2.03, Zn38 2.03", "Zn43": "F122 1.93, F90 1.97, F101 2.01, F120 2.03, F123 2.03", "Zn42": "F82 1.96, F96 1.98, F115 2.00, F93 2.01, F131 2.02", "Zn24": "F128 1.94, F127 1.94, F120 2.03, F98 2.03, F99 2.14, F97 2.14", "Zn36": "F119 1.88, F130 1.91, F117 2.01, F118 2.07, F131 2.07"}, "gap_eV": {"r²SCAN+rVV10": 3.79, "HSE06-D3(BJ)": 5.55}, "dipole_e_Å": 0.3}]}, "run_times": ["r²SCAN+rVV10 relaxation in our DFT code, with the learned potential PET-MAD choosing the steps, 9 runs (141 to 155 atoms): 34 to 246 s each on 16 vCPUs (AMD EPYC).", "r²SCAN+rVV10 single point in our DFT code, with a search for lower electronic states, 9 runs (141 to 155 atoms): 64 to 972 s each on 16 vCPUs (AMD EPYC, Intel Xeon).", "search for low forms with the learned potential PET-MAD and D3(BJ), 4 runs (141 to 155 atoms): 1,340 to 4,785 s each on 16 vCPUs (AMD EPYC, Intel Xeon).", "search for low forms with the learned potential PET-MAD and D3(BJ), 2 runs (141 to 144 atoms): 1,988 to 2,667 s each on 32 vCPUs (AMD EPYC, Intel Xeon).", "rev-vdW-DF2 single point in our DFT code, with a search for lower electronic states, 4 runs (141 to 155 atoms): 45 to 107 s each on 16 vCPUs (AMD EPYC, Intel Xeon 6975P-C).", "RPBE single point in our DFT code, with a search for lower electronic states, 4 runs (141 to 155 atoms): 33 to 131 s each on 16 vCPUs (AMD EPYC, Intel Xeon).", "HSE06-D3(BJ) single point in our DFT code, with a search for lower electronic states, 2 runs (141 to 144 atoms): 16 to 18 s each on one H200.", "ωB97M-V single point in our DFT code, with a search for lower electronic states, 2 runs (141 to 144 atoms): 42 to 44 s each on one H200.", "HSE06-D3(BJ) single point in our DFT code, with a search for lower electronic states, 2 runs (141 to 155 atoms): 18 to 24 s each on one H100.", "ωB97M-V single point in our DFT code, with a search for lower electronic states, 2 runs (141 to 155 atoms): 42 to 56 s each on one H100.", "search for a molecule's low forms with the learned potential OrbMol-v2, 3 runs (3 to 14 atoms): 10 to 45 s each on 8 vCPUs (AMD EPYC, Intel Xeon).", "r²SCAN+rVV10 relaxation of a molecule in our DFT code, with the learned potential OrbMol-v2 choosing the steps, 3 runs (3 to 14 atoms): 16 to 208 s each on 16 vCPUs (AMD EPYC).", "r²SCAN+rVV10 single point of a molecule in our DFT code, with a search for lower electronic states, 3 runs (3 to 14 atoms): 30 to 150 s each on 8 vCPUs (AMD EPYC).", "rev-vdW-DF2 single point of a molecule in our DFT code, with a search for lower electronic states, 3 runs (3 to 14 atoms): 16 to 62 s each on 8 vCPUs (AMD EPYC).", "RPBE single point of a molecule in our DFT code, with a search for lower electronic states, 3 runs (3 to 14 atoms): 10 to 36 s each on 8 vCPUs (AMD EPYC).", "HSE06-D3(BJ) single point of a molecule in our DFT code, with a search for lower electronic states, 2 runs (3 to 11 atoms): 22 to 37 s each on 8 vCPUs (AMD EPYC).", "ωB97M-V single point of a molecule in our DFT code, with a search for lower electronic states, 2 runs (3 to 11 atoms): 60 to 92 s each on 8 vCPUs (AMD EPYC).", "HSE06-D3(BJ) single point of a molecule in our DFT code, with a search for lower electronic states (14 atoms): 10 s on one H200.", "ωB97M-V single point of a molecule in our DFT code, with a search for lower electronic states (14 atoms): 16 s on one H200.", "r²SCAN+rVV10 single point of the bulk crystal in our DFT code, with a search for lower electronic states (6 atoms): 3 s on 16 vCPUs (AMD EPYC).", "rev-vdW-DF2 single point of the bulk crystal in our DFT code, with a search for lower electronic states (6 atoms): 4 s on 16 vCPUs (AMD EPYC).", "RPBE single point of the bulk crystal in our DFT code, with a search for lower electronic states (6 atoms): 3 s on 16 vCPUs (AMD EPYC).", "HSE06-D3(BJ) single point of the bulk crystal in our DFT code, with a search for lower electronic states (6 atoms): 47 s on 16 vCPUs (AMD EPYC).", "ωB97M-V single point of the bulk crystal in our DFT code, with a search for lower electronic states (6 atoms): 15 s on one H200."]}